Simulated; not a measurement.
{"material": "W(110) on PbF₂(110) (fluorite structure)", "family": "metal films on oxides and halides", "design": {"metal": "W(110)", "substrate": "PbF2(110)"}, "interface": "W(110) on PbF₂(110) (fluorite structure)", "metal_structure": "bcc", "model": "A clean film on a clean face, at 0 K. It is strained to a common cell with at least six of its atoms to a layer, and never to a smaller one or a multiple of that, even where the two lattices match, so it usually meets the face at many different sites. The work of adhesion is the work to part them, or twice the metal's surface energy if that is less. The contact angle follows from it by the Young–Dupré equation.", "method": "r²SCAN+rVV10 with PAW at 450 eV, in the DFT code. The learned potential PET-MAD searched for the face's reconstruction and the film's placing, and DFT relaxed the lowest that it found, with the ceramic's lower half held and the film's outer layers rigid. There is no dipole correction. Each material's crystal and surface energy, and an insulator's band edges, were calculated once beforehand, and aren't among this design's timed runs.", "check_against_measurements": {"summary": "The work of adhesion was compared with published wetting, mostly read at second hand (Harding 1970, Ogino 1973, Li 1992, Gladkikh 2015, and others). Nearly all is of liquid drops, whose works were divided by 0.78, the median ratio of the liquids' measured tensions to the calculated surface energies. On 46 pairs, changes were 0.73 J/m² off, against 0.84 for predicting none, but changes of substrate alone were no better than predicting none, and Fe, Co and Ni on silica came out about 1 J/m² too low. So the least change is supported only for a change of metal. A single contact angle, fitted to all pairs, does better, at 0.60. Pairs that reacted in the laboratory were left out, though some are allowed here, such as Ti on MgO. The angle was not scored, and the height and the barrier are unchecked. Three pairs that were found later, on Y₂O₃ and BaTiO₃, were missed by 0.4 to 0.6 J/m², and leave those figures nearly as they are. Only 16 of the listed crystals were compared, so the rest are unchecked, as are films of Sb, Bi and compounds.", "properties": {"work of adhesion": {"bar": "missed, with an error in a change of 0.73 J/m² where at most 0.45 was allowed, and 73% of signs right where 80% were needed", "least_change_taken_as_resolved": "0.8 J/m²"}}, "failed": {"a work of adhesion's change between two substrates": "an error in a change of 0.68 J/m², against a bar of 0.45 and 0.60 for predicting no change"}}, "warnings": ["There is no spin–orbit coupling, which weakens the bonds of metallic bismuth, and lowers the conduction edge of a compound of lead or bismuth."], "work_of_adhesion_J_per_m2": 1.34, "work_to_part_J_per_m2": 1.34, "work_to_part_before_sides_relax_J_per_m2": 3.7, "work_to_part_by_PET_MAD_J_per_m2": 0.82, "given_back_as_sides_relax_J_per_m2": {"film": 0.14, "ceramic": 2.22}, "contact_angle_degrees": 131, "metal_surface_energy_J_per_m2": 3.91, "ceramic_surface_energy_mean_of_both_faces_J_per_m2": 0.43, "first_layer_above_highest_ceramic_atom_angstrom": 2.06, "first_layer_to_nearest_ceramic_atom": {"W–F": {"least_angstrom": 1.96, "mean_angstrom": 2.69, "film_atoms": 17, "film_atoms_near_the_least": 9, "near_means_within_angstrom": 0.35}, "W–Pb": {"least_angstrom": 2.82, "mean_angstrom": 3.29, "film_atoms": 17, "film_atoms_near_the_least": 6, "near_means_within_angstrom": 0.35}}, "in_the_top_angstrom_of_a_cell_of_the_bare_face": "1 Pb and 2 F", "area_angstrom2": 122.7, "film_principal_strains": [0.0384, -0.0164], "angle_as_laid_between_film_shortest_in_plane_bond_and_face_shortest_repeat_degrees": 50.5, "k_mesh": [3, 2, 1], "electron_barrier_with_HSE06_edges_eV": 2.35, "ceramic_HSE06_gap_on_its_mesh_eV": 5.75, "barrier_range_over_the_middle_atoms_eV": 1.16, "barrier_definition": "The bulk's HSE06 conduction edge, lined up on the electrostatic potential at the slab's middle atoms, less the slab's r²SCAN+rVV10 Fermi level. The range is the span of those atoms' line-ups. That span is between single sites of a thin, relaxed slab, and isn't the mean's error. In 173 test designs the innermost atoms alone moved the mean by at most about 0.25 eV.", "bulk_HSE06_and_r2SCAN_edges_seconds_on_16_CPUs": 18, "crystals": ["PbF₂ is indexed in Fm-3m, with a = 5.891 Å, as DFT relaxed it. It started from the Crystallography Open Database's entry 9014557, which PET-MAD relaxed first."], "structure_relaxed_by_PET_MAD": {"cell_angstrom": [[-8.331, 5.891, 0.0], [-4.165, -11.781, 0.0], [0.0, 0.0, 26.457]], "elements": ["F", "F", "F", "F", "F", "Pb", "Pb", "Pb", "Pb", "Pb", "F", "F", "F", "F", "F", "F", "F", "F", "F", "F", "Pb", "Pb", "Pb", "Pb", "Pb", "F", "F", "F", "F", "F", "F", "F", "F", "F", "F", "Pb", "Pb", "Pb", "Pb", "Pb", "F", "F", "F", "F", "F", "F", "F", "F", "F", "F", "Pb", "Pb", "Pb", "Pb", "Pb", "F", "F", "F", "F", "F", "W", "W", "W", "W", "W", "W", "W", "W", "W", "W", "W", "W", "W", "W", "W", "W", "W", "W", "W", "W", "W", "W", "W", "W", "W", "W", "W", "W", "W", "W", "W", "W", "W", "W", "W", "W", "W", "W", "W", "W", "W", "W", "W", "W", "W", "W", "W", "W", "W", "W", "W", "W", "W", "W", "W", "W", "W", "W", "W", "W", "W", "W", "W", "W", "W", "W", "W", "W"], "positions_angstrom": [[-6.249, -4.524, 5.55], [-6.249, 1.367, 5.55], [-2.083, -4.524, 5.55], [-2.083, 1.367, 5.55], [-10.414, -4.524, 5.55], [-8.324, -5.891, 5.5], [-8.324, -0.001, 5.5], [-4.159, -5.891, 5.5], [-4.159, -0.001, 5.5], [-12.49, -5.891, 5.5], [-6.249, -1.369, 5.549], [-10.414, -7.26, 5.549], [-2.084, -1.369, 5.549], [-6.249, -7.26, 5.549], [-10.414, -1.369, 5.549], [-8.331, -1.473, 7.384], [-8.331, 4.418, 7.384], [-4.165, -1.473, 7.384], [-8.331, -7.363, 7.384], [-4.165, -7.363, 7.384], [-6.248, -2.945, 7.384], [-6.248, 2.945, 7.384], [-2.083, -2.945, 7.384], [-6.248, -8.836, 7.384], [-10.413, -2.945, 7.384], [-8.331, -4.418, 7.384], [-8.331, 1.473, 7.384], [-4.165, -4.418, 7.384], [-4.165, 1.473, 7.384], [-4.165, -10.309, 7.384], [-6.322, -4.384, 9.453], [-4.513, 2.309, 9.993], [-2.307, -4.384, 9.541], [-1.94, 1.222, 9.36], [-10.381, -4.501, 9.414], [-8.262, -5.817, 9.626], [-8.459, 0.032, 9.388], [-4.312, -5.848, 9.535], [-3.985, 0.09, 9.586], [0.141, 0.035, 9.553], [-6.222, 0.049, 8.869], [-6.21, 4.432, 9.7], [-1.809, -1.636, 9.775], [-6.293, -7.198, 9.405], [-10.584, -1.205, 9.242], [-8.005, 0.397, 12.184], [-8.288, 4.63, 12.164], [-3.16, -1.465, 12.238], [-9.117, -6.803, 12.209], [-2.717, -5.875, 12.161], [-7.511, -2.198, 11.883], [-6.091, 2.891, 11.488], [-1.653, -3.186, 11.447], [-5.931, -8.778, 11.966], [-10.917, -2.558, 11.749], [-7.58, -4.704, 12.191], [-7.987, 2.335, 10.108], [-4.455, -3.973, 12.207], [-4.918, 0.474, 12.19], [-2.593, -10.89, 12.213], [-16.006, 1.523, 14.199], [-14.571, 3.941, 14.434], [-13.14, 6.41, 14.155], [-15.8, -2.997, 14.377], [-14.295, -0.587, 14.367], [-12.885, 1.883, 14.132], [-11.393, 4.33, 14.244], [-9.926, 6.737, 14.386], [-12.578, -2.623, 14.363], [-11.125, -0.255, 14.163], [-9.688, 2.252, 14.454], [-8.248, 4.613, 14.185], [-10.907, -4.695, 14.185], [-9.409, -2.307, 14.341], [-16.299, 6.012, 14.197], [-14.812, 8.483, 14.459], [-17.484, -0.951, 14.21], [-17.637, 1.33, 16.459], [-16.17, 3.771, 16.513], [-14.699, 6.199, 16.493], [-13.229, 8.623, 16.519], [-15.919, -0.713, 16.48], [-14.454, 1.699, 16.496], [-12.961, 4.132, 16.501], [-11.511, 6.533, 16.498], [-14.208, -2.808, 16.527], [-12.736, -0.357, 16.477], [-11.28, 2.035, 16.477], [-9.791, 4.474, 16.511], [-12.485, -4.905, 16.479], [-11.02, -2.465, 16.516], [-9.561, -0.053, 16.478], [-8.086, 2.39, 16.514], [-6.607, 4.846, 16.475], [-16.046, 1.525, 18.721], [-14.576, 3.95, 18.721], [-13.106, 6.376, 18.721], [-15.801, -2.98, 18.721], [-14.331, -0.554, 18.721], [-12.861, 1.871, 18.721], [-11.391, 4.297, 18.721], [-9.92, 6.722, 18.721], [-12.616, -2.634, 18.721], [-11.146, -0.208, 18.721], [-9.676, 2.218, 18.721], [-8.205, 4.643, 18.721], [-10.901, -4.713, 18.721], [-9.43, -2.287, 18.721], [-16.291, 6.029, 18.721], [-14.821, 8.455, 18.721], [-17.516, -0.901, 18.721], [-17.639, 1.351, 20.957], [-16.169, 3.777, 20.957], [-14.698, 6.203, 20.957], [-13.228, 8.628, 20.957], [-15.924, -0.728, 20.957], [-14.453, 1.698, 20.957], [-12.983, 4.124, 20.957], [-11.513, 6.549, 20.957], [-14.208, -2.807, 20.957], [-12.738, -0.381, 20.957], [-11.268, 2.044, 20.957], [-9.798, 4.47, 20.957], [-12.493, -4.886, 20.957], [-11.023, -2.46, 20.957], [-9.553, -0.035, 20.957], [-8.083, 2.391, 20.957], [-6.613, 4.816, 20.957]]}, "structure_relaxed_by_DFT": {"cell_angstrom": [[-8.331, 5.891, 0.0], [-4.165, -11.781, 0.0], [0.0, 0.0, 26.457]], "elements": ["F", "F", "F", "F", "F", "Pb", "Pb", "Pb", "Pb", "Pb", "F", "F", "F", "F", "F", "F", "F", "F", "F", "F", "Pb", "Pb", "Pb", "Pb", "Pb", "F", "F", "F", "F", "F", "F", "F", "F", "F", "F", "Pb", "Pb", "Pb", "Pb", "Pb", "F", "F", "F", "F", "F", "F", "F", "F", "F", "F", "Pb", "Pb", "Pb", "Pb", "Pb", "F", "F", "F", "F", "F", "W", "W", "W", "W", "W", "W", "W", "W", "W", "W", "W", "W", "W", "W", "W", "W", "W", "W", "W", "W", "W", "W", "W", "W", "W", "W", "W", "W", "W", "W", "W", "W", "W", "W", "W", "W", "W", "W", "W", "W", "W", "W", "W", "W", "W", "W", "W", "W", "W", "W", "W", "W", "W", "W", "W", "W", "W", "W", "W", "W", "W", "W", "W", "W", "W", "W", "W", "W"], "positions_angstrom": [[-6.249, -4.524, 5.55], [-6.249, 1.367, 5.55], [-2.083, -4.524, 5.55], [-2.083, 1.367, 5.55], [-10.414, -4.524, 5.55], [-8.324, -5.891, 5.5], [-8.324, -0.001, 5.5], [-4.159, -5.891, 5.5], [-4.159, -0.001, 5.5], [-12.49, -5.891, 5.5], [-6.249, -1.369, 5.549], [-10.414, -7.26, 5.549], [-2.084, -1.369, 5.549], [-6.249, -7.26, 5.549], [-10.414, -1.369, 5.549], [-8.331, -1.473, 7.384], [-8.331, 4.418, 7.384], [-4.165, -1.473, 7.384], [-8.331, -7.363, 7.384], [-4.165, -7.363, 7.384], [-6.248, -2.945, 7.384], [-6.248, 2.945, 7.384], [-2.083, -2.945, 7.384], [-6.248, -8.836, 7.384], [-10.413, -2.945, 7.384], [-8.331, -4.418, 7.384], [-8.331, 1.473, 7.384], [-4.165, -4.418, 7.384], [-4.165, 1.473, 7.384], [-4.165, -10.309, 7.384], [-6.304, -4.399, 9.429], [-4.597, 2.368, 9.871], [-2.366, -4.325, 9.528], [-1.991, 1.238, 9.319], [-10.354, -4.483, 9.396], [-8.259, -5.84, 9.613], [-8.459, 0.064, 9.358], [-4.326, -5.823, 9.578], [-4.026, 0.115, 9.554], [0.11, 0.058, 9.551], [-6.243, 0.144, 8.768], [-6.251, 4.468, 9.651], [-1.816, -1.614, 9.712], [-6.294, -7.218, 9.414], [-10.572, -1.148, 9.174], [-7.95, 0.377, 11.97], [-8.27, 4.624, 11.948], [-3.198, -1.465, 12.029], [-9.048, -6.887, 12.012], [-2.718, -5.976, 11.946], [-7.406, -2.237, 11.666], [-6.166, 2.92, 11.346], [-1.65, -3.145, 11.358], [-5.84, -8.775, 11.857], [-10.768, -2.616, 11.434], [-7.609, -4.708, 11.977], [-8.021, 2.426, 9.96], [-4.411, -4.002, 11.991], [-4.885, 0.579, 11.997], [-2.557, -10.891, 12.029], [-16.014, 1.473, 14.008], [-14.567, 3.936, 14.219], [-13.128, 6.372, 13.989], [-15.784, -3.008, 14.181], [-14.26, -0.569, 14.143], [-12.849, 1.871, 13.95], [-11.388, 4.324, 14.051], [-9.923, 6.693, 14.155], [-12.518, -2.626, 14.174], [-11.085, -0.212, 13.971], [-9.66, 2.223, 14.221], [-8.216, 4.631, 14.036], [-10.885, -4.747, 14.018], [-9.414, -2.31, 14.147], [-16.27, 6.03, 14.003], [-14.796, 8.457, 14.243], [-17.469, -0.943, 14.048], [-17.61, 1.328, 16.255], [-16.149, 3.762, 16.283], [-14.678, 6.185, 16.291], [-13.203, 8.616, 16.295], [-15.895, -0.721, 16.266], [-14.432, 1.687, 16.276], [-12.94, 4.118, 16.281], [-11.494, 6.517, 16.277], [-14.184, -2.816, 16.292], [-12.705, -0.363, 16.257], [-11.26, 2.029, 16.256], [-9.771, 4.462, 16.291], [-12.464, -4.909, 16.266], [-10.996, -2.468, 16.289], [-9.531, -0.055, 16.276], [-8.067, 2.377, 16.291], [-6.588, 4.825, 16.27], [-16.023, 1.514, 18.494], [-14.553, 3.939, 18.494], [-13.082, 6.365, 18.494], [-15.778, -2.991, 18.494], [-14.308, -0.565, 18.494], [-12.838, 1.86, 18.494], [-11.367, 4.286, 18.494], [-9.897, 6.712, 18.494], [-12.592, -2.644, 18.494], [-11.122, -0.219, 18.494], [-9.652, 2.207, 18.494], [-8.182, 4.632, 18.494], [-10.877, -4.723, 18.494], [-9.407, -2.298, 18.494], [-16.268, 6.018, 18.494], [-14.798, 8.444, 18.494], [-17.493, -0.912, 18.494], [-17.615, 1.341, 20.729], [-16.145, 3.766, 20.729], [-14.675, 6.192, 20.729], [-13.205, 8.617, 20.729], [-15.9, -0.738, 20.729], [-14.43, 1.687, 20.729], [-12.96, 4.113, 20.729], [-11.49, 6.538, 20.729], [-14.185, -2.818, 20.729], [-12.715, -0.392, 20.729], [-11.245, 2.034, 20.729], [-9.775, 4.459, 20.729], [-12.47, -4.897, 20.729], [-11.0, -2.471, 20.729], [-9.53, -0.046, 20.729], [-8.06, 2.38, 20.729], [-6.59, 4.806, 20.729]]}, "notes_on_the_results": {"warnings": ["The ceramic's top, from which the height is taken, is at its highest F, and 0.50 Å above the bare face's. Of the atoms in its outer 1 Å, 9 of 10 F have risen by 0.47 to 0.56 Å, 2 of 5 Pb have risen by 0.14 to 0.33 Å, 1 of 10 F has sunk by 1.51 Å and 2 of 5 Pb have sunk by 0.17 to 0.18 Å. The rest have kept their heights within 0.1 Å.", "Relaxed from where they part, the two sides would give 1.41 J/m². The work to part is less, since a side lies lower when it's relaxed as it was first made.", "The ceramic itself would cleave for less than the work of adhesion, at 0.86 J/m²."]}, "run_times": ["search of a film's placings with PET-MAD (128 atoms): 190 s on 16 vCPUs (Intel Xeon).", "r²SCAN+rVV10 relaxation of a slab, 6 runs (60 to 128 atoms): 27 to 601 s each on 16 vCPUs (AMD EPYC, Intel Xeon).", "r²SCAN+rVV10 levels of a slab (128 atoms): 113 s on 16 vCPUs (Intel Xeon)."]}